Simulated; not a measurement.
{"formula": "BaBiO2Br", "space_group": "Cmcm", "property": "Bader charges", "method": {"name": "r²SCAN, with Bader's analysis of the density", "program": "our DFT code", "known_error": "In our tests on over 100 crystals, our DFT code's and VASP's mean charges of an element differed by 0.01 e in the median, and by about 0.3 e at most, in perchlorates, where our DFT code's match a calculation with all the electrons."}, "notes": ["A Bader charge is not an oxidation state: in a salt it's usually smaller, and in an alloy it also counts how the atoms share the space.", "Our own script averages the atoms' charges, and gives any maximum of the density on a bond between two like atoms of a non-metal or metalloid to those atoms.", "The values leave out spin–orbit coupling.", "The remaining notes are on the crystal's structure and ground state.", "With spin–orbit coupling a gap in r²SCAN is usually too narrow, so it needn't be nearer the real one than the gap without."], "structure": {"cell": {"a": 5.997, "b": 13.485, "c": 5.777}, "sites": [["Ba", "4c", 0, 0.1115, 0.25], ["Bi", "4c", 0, 0.4272, 0.25], ["O", "8e", 0.276, 0, 0], ["Br", "4c", 0, 0.7532, 0.25]], "relaxed_in": "r²SCAN", "starting_structure": "a calculated one from the Materials Project"}, "values": {"mean_charges_e": {"Ba": 1.59, "Bi": 1.79, "O": -1.29, "Br": -0.8}, "mean_basin_volumes_Å3": {"Ba": 25.5, "Bi": 22.8, "O": 15.2, "Br": 38.2}}, "ground_state": {"method": "r²SCAN", "program": "our DFT code", "energy_above_hull_meV_per_atom": 0, "magnetic_order": "none"}, "notes_on_the_results": {"notes": ["The remaining notes are on the crystal's structure and ground state.", "Without spin–orbit coupling, a wide gap in r²SCAN of an oxide of Bi is typically within about 10% of the measured edge of absorption."]}, "run_times": {"this_property": ["Our DFT code, r²SCAN single point with Bader charges (10 atoms, 160 k-points): 19 s on 4 vCPUs (Intel Xeon)."]}}